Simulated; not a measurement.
{"formula": "Si3N4", "space_group": "P31c", "property": "point defect", "of": {"defect": "C on Si's site", "site": ["Si", "6c", 0.082, 0.5125, 0]}, "method": {"name": "r²SCAN supercell at one k-point, searched from several starting structures in PBEsol, corrected for its size, and set against HSE06's band edges, with the energies of the states that are stable or nearly so from a larger supercell of 168 atoms", "program": "VASP 6.6.1, with our DFT code for the band edges and the permittivity, and pydefect 0.10.1 for the correction", "known_error": "This sort of defect wasn't checked systematically, but donors' levels deeper than 0.1 eV were 0.4 eV from measured ones on average, and anion vacancies' 0.6 eV; formation energies were 0.5 eV off for Schottky and Frenkel pairs, nearly all in halides, and a like calculation of neutral oxygen vacancies was 0.8 eV off; those tests had no larger supercell."}, "notes": ["N₂ is taken as no richer than at 1000 K and 1 bar, and all else is at 0 K.", "An electron that might trap itself beside it wasn't sought. Only the nearest neighbours are listed, so longer bonds may be left out. An element's sites are numbered in the order in which the structure lists them. HSE06 often makes so wide a gap too narrow, by a few tenths of an eV or, in the widest, by over 2 eV, so levels may lie further from one edge or both than is given, and one just inside the true gap may be missed. The edges' error also passes into the formation energies of charged states, and of those with a shallow or localised carrier.", "The remaining notes are on the crystal's structure and ground state.", "The gap in r²SCAN is typically 20 to 30% too narrow, by our tests."], "caution": "Some of these results are doubtful; see the notes after them.", "structure": {"cell": {"a": 7.752, "c": 5.62}, "sites": [["Si", "6c", 0.082, 0.5125, 0], ["Si", "6c", 0.0863, 0.8329, 0.2921], ["N", "2a", 0, 0, 0.2927], ["N", "2b", "1/3", "2/3", 0.9444], ["N", "6c", 0.0034, 0.6852, 0.0386], ["N", "6c", 0.0455, 0.3902, 0.2727]], "relaxed_in": "r²SCAN", "starting_structure": "a calculated one from the Materials Project"}, "values": {"host_band_gap_eV": 6.13, "stable_charges": [0, -1, -2], "transition_levels": [{"charges": "0/-1", "above_valence_band_eV": 4.39, "below_conduction_band_eV": 1.75}, {"charges": "-1/-2", "above_valence_band_eV": 4.92, "below_conduction_band_eV": 1.22}], "formation_energy_with_fermi_level_at_valence_band_top_eV": {"0": 4.24, "-1": 8.63, "-2": 13.55}, "formation_energy_with_fermi_level_in_mid_gap_eV": 4.24, "growth_for_these_energies": {"favours_the_defect": "most", "chemical_potentials_from_elements_at_0_K_eV": {"C": 0.0, "Si": -1.61}, "in_equilibrium_with": ["elemental C", "N₂ gas at 1000 K and 1 bar"]}, "unpaired_electrons": {"0": 0, "-1": 1, "-2": 0}, "capture_of_a_carrier": {"charge_before": -1, "captures": "hole", "zero_phonon_line_eV": 4.39, "relaxation_energy_eV": 1.1, "mean_phonon_energy_meV": 74, "huang_rhys_factor": 14.9, "classical_barrier_to_nonradiative_capture_eV": 2.46, "emission_peak_if_radiative_eV": 3.29, "emission_width_at_300_K_eV": 0.71}}, "ground_state": {"method": "r²SCAN", "program": "our DFT code", "energy_above_hull_meV_per_atom": 0, "magnetic_order": "none"}, "notes_on_the_results": {"notes": ["Charges from +2 to −2 were calculated, in a supercell of 84 atoms whose images lie 9.6 Å apart. There, at one mean-value k-point, away from Γ, VASP relaxed 63 defect structures with PBEsol, and then, with r²SCAN, the best at each charge that the defect held. A relaxation stops, often at its first step in the second functional, once it is predicted to gain under 4 meV more in the first or 8 meV in the second, and that gain is counted. One that runs out of steps may have up to 50 meV left. The size correction (after Kumagai and Oba) uses a static permittivity of 7.6 to 7.8 by axis. Each of two sites of Si had its own search through the charges. The numbers here are for the site Si1, on which the defect costs least in r²SCAN, to within 0.1 eV, in mid-gap.", "Aligned by the mean electrostatic potential, HSE06's valence-band top lies 0.70 eV below r²SCAN's, and its conduction-band bottom 0.10 eV above r²SCAN's, whose gap is 5.33 eV with the supercell's settings. Unless it is said below, a deep level stays put while those edges move, so its depth changes by that edge's shift.", "With r²SCAN, VASP also relaxed the states that are stable or nearly so in a larger supercell, of 168 atoms whose images lie 13.4 Å apart, and corrected them likewise. That changed their energies by −0.02 eV at +1 with the hole trapped, −0.02 eV at 0, −0.01 eV at −1 and +0.05 eV at −2. The results include those changes, while the structures, the relaxation that follows a capture and any other state's energy are the first cell's. Counting from the valence-band top, the first cell alone gave (+1/0) at 0.31 eV; (0/−1) at 4.37 eV; (−1/−2) at 4.86 eV. Not all of that is settled.", "At a charge of 0, it has 4 N at 1.50 to 1.57 Å, where Si had 4 N at 1.74 Å. At a charge of −1, with one unpaired electron and 74% of the atoms' spin on one C, it has 3 N at 1.43 to 1.46 Å, where Si had 4 N at 1.74 Å (of which 1 N is now 2.43 Å away), and lies 0.5 Å off the site. At a charge of −2, it has 3 N at 1.47 to 1.53 Å, where Si had 4 N at 1.74 Å (of which 1 N is now 2.95 Å away), and lies 1.1 Å off the site. At a charge of +1 the defect has the localised hole. 63% of its orbital is on one N, with 12% on another N nearby. The first N's bond to C, of 1.50 Å, lengthens by 0.06 Å, and its 2 bonds to Si, of 1.76 Å, lengthen by 0.09 Å.", "At a charge of −1 the defect can capture a hole from the valence-band top, which frees 4.39 eV. The atoms then move, by 3.3 amu^½ Å in mass-weighted distance, and give 1.10 eV to phonons, so the emission peaks at 3.29 eV. Of that relaxation, 0.24 eV is the correction for the cell's size, mostly for the ions' polarisation beyond it. The motion and its forces are only those within the cell. By the forces that set off that motion, the phonons' mean energy is 74 meV, and so the Huang–Rhys factor is 15. That makes the band 0.67 eV wide at half its height in the cold, and 0.71 eV at 300 K. The two states' parabolas cross 2.5 eV up, which is the classical barrier to capture without light. Any error in HSE06's gap passes into these energies. Stiff modes rule the phonons' mean energy, so the Huang–Rhys factor is a lower bound. The hole is taken from its band's edge, though by this method it first traps itself in this crystal, by perhaps 0.29 eV, which would lower the zero-phonon line by as much. In our tests in GaN, this method's emission peaks were 0.15 to 0.9 eV too low.", "The levels on the other site are only for information, and are from r²SCAN's energies in the first supercell, counted from HSE06's valence-band top. On Si2 it costs 0.06 eV more in mid-gap, and has (+1/0) at 0.46 eV; (0/−1) at 4.38 eV; (−1/−2) at 4.47 eV.", "A hole traps itself beside it by 0.31 eV, and in the perfect crystal by perhaps 0.29 eV, so the defect hardly binds it, and the energy and levels at a charge of +1 aren't counted.", "These numbers aren't settled, and are only for information. With the Fermi level at the valence-band top, the formation energy came out at 4.79 eV at a charge of +2 and 3.93 eV at +1. A localised carrier's energy is from an orbital of the distorted cell without it, and moves with its band edge from r²SCAN to HSE06. Counted from the valence-band top, the runs put the level (+1/0) at 0.31 eV.", "Another form of this crystal is 3 meV per atom lower, so this one may be unstable to a distortion that this supercell can't hold.", "This defect has settled charges or levels only in r²SCAN, so no other functional confirms them. The defect wasn't calculated in DD-RSH-CAM.", "Across a series of dopants on Si's site in this crystal, r²SCAN, HSE06 and DD-RSH-CAM mostly agree on the trend of the levels that all three give as values. Among 11 dopants, 38 pairs of those levels have the same charges and lie at least 5% of the gap apart in some functional, and all three put 37 of these pairs in the same order. That leaves out any level that one of them doesn't settle, on which they may agree less. On whether a dopant can turn positive, negative, both or neither anywhere in the gap, they agree for 6 of the 7 whose stable charges all three give."]}, "run_times": {"this_property": ["Our DFT code, r²SCAN single point (28 atoms, 36 k-points): 8 s on 4 vCPUs (AMD EPYC).", "Our DFT code, HSE06 single point with band energies (28 atoms, 24 k-points, bands at 1 k-point): 51 s on 16 vCPUs (AMD EPYC).", "Our DFT code, r²SCAN single point with band energies (28 atoms, 80 k-points, bands at 4 k-points): 10 s on 4 vCPUs (AMD EPYC).", "Our DFT code, r²SCAN DFPT Γ-point phonons, permittivity and Born charges with their ground state (28 atoms, 36 k-points, further k-points of its own for the field's response): 52 s on 16 vCPUs (AMD EPYC).", "pydefect, finite-size charge corrections, 74 runs: 2 to 8 s each on 4 vCPUs (AMD EPYC), summing to 3.6 min.", "Its runs, timed or not, include those on the perfect crystal, and any on an element, but not those behind its hull of competing phases."]}}